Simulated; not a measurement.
{"formula": "CuInS2", "space_group": "I-42d", "property": "point defect", "of": {"defect": "interstitial S"}, "method": {"name": "HSE06 supercell at one k-point, with the atoms held where r²SCAN left them after a search in PBEsol, and corrected for its size", "program": "VASP 6.6.1, with our DFT code for the band gap and the permittivities, our DFT code for the step to the valence-band top, and pydefect 0.10.1 for the correction", "known_error": "This sort of defect wasn't checked systematically, but donors' levels deeper than 0.1 eV were 0.3 eV from measured ones on average, and anion vacancies' 0.5 eV. Any check of this hybrid's levels against measurement, here or in the notes, used r²SCAN's step from the supercell's highest filled level to the valence-band top. None was repeated with the hybrid's own step, which is used here. That step is calculated in our DFT code, and is taken to be the same in VASP."}, "notes": ["Charges from +2 to −2 were calculated, in a supercell of 48 atoms whose images lie 10.4 Å apart. There, at one mean-value k-point, away from Γ, VASP relaxed 16 defect structures with PBEsol, and then, with r²SCAN, the best at each charge that the defect held. A relaxation stops, often at its first step in the second functional, once it is predicted to gain under 4 meV more in the first or 8 meV in the second, and that gain is counted. One that runs out of steps may have up to 50 meV left. The size correction (after Kumagai and Oba) uses a static permittivity of 11.0 to 11.5 by axis, from our DFT code's perturbation theory with r²SCAN. That functional gives this crystal a direct gap of only 0.36 eV, so the permittivity is a rough one, from a coarse k-mesh that avoids the points of high symmetry.", "Each charge's spin was chosen in PBEsol, at a k-point that splits degenerate levels, so a higher one may be the true one. Only its likeliest places were calculated, so a lower one may have been missed. Only the nearest neighbours are listed, so longer bonds may be left out.", "The remaining notes are on the crystal's structure and ground state.", "r²SCAN puts Cu's and Ag's filled d levels too high, so such a compound's gap is typically 0.6 to 1.1 eV too narrow, and can close."], "caution": "Some of these results are doubtful; see the notes after them.", "structure": {"cell": {"a": 5.522, "c": 11.131}, "sites": [["Cu", "4a", 0, 0, 0], ["In", "4b", 0, 0, 0.5], ["S", "8d", 0.2217, 0.25, 0.125]], "relaxed_in": "r²SCAN", "starting_structure": "a measured one from the Crystallography Open Database"}, "values": {"host_band_gap_eV": 1.19, "stable_charges": [1, 0], "transition_levels": [{"charges": "+1/0", "above_valence_band_eV": 0.03, "below_conduction_band_eV": 1.17}]}, "ground_state": {"method": "r²SCAN", "program": "our DFT code", "energy_above_hull_meV_per_atom": 0, "magnetic_order": "none"}, "notes_on_the_results": {"notes": ["VASP then ran HSE06 on three of the defect's structures and on the perfect cell, with the atoms held. Those are the states that were stable in r²SCAN or might become so, and the hybrid hasn't tested any other charge. The valence-band top is the perfect cell's highest level, moved by HSE06's own step from its k-point to the true top, and the gap of 1.2 eV is HSE06's by our DFT code. The step from the perfect cell's highest filled level to the valence-band top is 0.31 eV, by two HSE06 runs in our DFT code on r²SCAN's structures: the perfect supercell at its one k-point, and the crystal's own cell on a k-mesh. Having only one k-point shifts that level, usually downwards through the exact exchange, and counting the step from it cancels that error.", "As the Fermi level rises through the gap, the defect's charge goes from +1 to 0. (+1/0) lies 0.03 eV above the valence-band top and 1.17 eV below the conduction-band bottom. No negative state was found to be stable in the gap.", "Counting from the valence-band top, the study from r²SCAN's energies, in the same gap, has (+2/+1) at 0.10 eV; (+1/0) at 0.33 eV.", "At a charge of 0, it has 1 S at 2.14 Å, 1 Cu at 2.23 Å and 1 In at 2.51 Å, and one S atom has moved 1.2 Å away from it. At a charge of +1, with one unpaired electron and 64% of the atoms' spin on two Cu and one S, it has 1 S at 2.03 Å and 2 Cu at 2.24 to 2.35 Å, and one S atom has moved 0.9 Å away from it.", "At a charge of +2, HSE06 leaves a force of 0.9 eV/Å, net of any in the perfect cell, on an atom of a localised state that misses being stable by 0.46 eV, so that state might gain up to some tenths of an eV by relaxing.", "The level (+1/0) lies so near the valence-band top that the charge +1 may not be stable."]}, "run_times": {"this_property": ["Our DFT code, r²SCAN single point (8 atoms, 75 k-points): 6 s on 4 vCPUs (AMD EPYC).", "Our DFT code, HSE06 single point (8 atoms, 5×5×5 k-mesh): 32 s on 16 vCPUs (AMD EPYC).", "Our DFT code, r²SCAN single point with band energies (8 atoms, 147 k-points, bands at 4 k-points): 9 s on 4 vCPUs (AMD EPYC).", "Our DFT code, r²SCAN DFPT permittivity and Born charges with their ground state (8 atoms, 75 k-points): 8.7 min on 4 vCPUs (AMD EPYC).", "Our DFT code, r²SCAN DFPT Γ-point phonons with their ground state (8 atoms, 75 k-points): 4.8 min on 16 vCPUs (AMD EPYC).", "pydefect, finite-size charge corrections, 17 runs: 2 to 3 s each on 4 vCPUs, summing to 38 s.", "Our DFT code, HSE06 single point of the perfect supercell for the step to the valence-band top (48 atoms, 1 k-point): 29 s on 16 vCPUs (Intel Xeon).", "Our DFT code, HSE06 single point with band edges for the step to the valence-band top (8 atoms, 125 k-points): 26 s on 16 vCPUs (Intel Xeon).", "Its runs, timed or not, include those on the perfect crystal, and the semilocal search for the defect's structures."]}}